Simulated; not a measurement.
{"formula": "Pb4As2S6ICl", "space_group": "Pmn2_1", "property": "band gap under pressure", "method": {"name": "r²SCAN+rVV10, from cells of slightly less and more volume with the shape and atoms relaxed, at 0 K", "program": "dft", "known_error": "In our tests of r²SCAN on nine mostly stiff crystals without moments, the gap's dE/d ln V was on average 1.0 eV from the measured one and its dE/dP 7 meV per GPa, though a soft crystal's error per GPa can be many times that."}, "notes": ["The slopes leave out spin–orbit coupling, which can change them.", "The remaining notes are on the crystal's structure and ground state.", "Without spin–orbit coupling, the gap in r²SCAN+rVV10 of a halide of Tl or Pb is typically about 10% too narrow.", "With spin–orbit coupling a gap in r²SCAN+rVV10 is usually too narrow, so it needn't be nearer the real one than the gap without."], "caution": "Some of these results are doubtful; see the notes after them.", "values": {"gap_slope_with_pressure_meV_per_GPa": -74.9, "gap_slope_with_log_volume_eV": 2.04, "least_direct_gap_slope_with_log_volume_eV": 1.73, "hydrostatic_bulk_modulus_GPa": 27.2}, "structure": {"cell": {"a": 6.664, "b": 11.548, "c": 9.459}, "sites": [["Pb", "2a", 0, 0.0711, 0], ["Pb", "2a", 0, 0.1241, 0.4826], ["Pb", "2a", 0, 0.5853, 0.0571], ["Pb", "2a", 0, 0.6253, 0.5944], ["As", "2a", 0, 0.3284, 0.8222], ["As", "2a", 0, 0.8296, 0.2517], ["S", "2a", 0, 0.3481, 0.5859], ["S", "2a", 0, 0.8491, 0.487], ["S", "4b", 0.2483, 0.9561, 0.2026], ["S", "4b", 0.2506, 0.4537, 0.8682], ["I", "2a", 0, 0.2942, 0.1906], ["Cl", "2a", 0, 0.7911, 0.8983]], "relaxed_in": "r²SCAN+rVV10", "starting_structure": "a calculated one from the Materials Project"}, "ground_state": {"method": "r²SCAN+rVV10", "program": "dft", "energy_above_hull_meV_per_atom": 1, "band_gap_eV": 2.07, "band_gap_with_spin_orbit_eV": 1.7, "magnetic_order": "none"}, "notes_on_the_results": {"notes": ["With 2% less and more volume (steps of 0.02 in ln V), and the shape and atoms relaxed, the pressure changes by +0.59 and −0.50 GPa, which is a bulk modulus of 27.2 GPa. Each 1% of volume changes a by 0.27%, b by 0.20% and c by 0.52%.", "The r²SCAN+rVV10 gap changes by −43 meV when squeezed and by +39 meV when stretched, so dE/d ln V is 2.04 eV and dE/dP is −74.9 meV per GPa.", "The least direct gap changes by −37 meV when squeezed and by +32 meV when stretched, so its dE/d ln V is 1.73 eV and its dE/dP is −63.7 meV per GPa.", "A small strain leads to a lower energy, so the structure may be unstable, and these results are for it with its symmetry kept.", "The remaining notes are on the crystal's structure and ground state.", "The ground state's band edges weren't searched for again with spin–orbit coupling, so its gap with that may be too wide."]}, "run_times": {"this_property": ["r²SCAN+rVV10 relaxation in a fixed cell, 6 runs (28 atoms, 60 k-points): from 39 s (3 steps) to 65 s (5 steps) on 16 vCPUs (AMD EPYC), summing to 5.3 min.", "r²SCAN+rVV10 single point with band energies, 3 runs (28 atoms, bands at 71 k-points): from 39 s to 58 s (both of those: 12 k-points) on 16 vCPUs (AMD EPYC), summing to 2.4 min.", "Together these used 2.0 vCPU-hours."]}}